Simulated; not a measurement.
{"material": "amorphous Hf₀.₅Sc₀.₅O₁.₂₇N₀.₃₂ on GaN", "family": "amorphous insulators on GaN and silicon carbide", "design": {"channel": "GaN", "host": "Sc", "guest": "Hf", "share": 0.5, "nitrogen": 0.2}, "what": "one periodic stack of amorphous Hf₀.₅Sc₀.₅O₁.₂₇N₀.₃₂ and GaN(0001), with two interfaces", "formula": "Ga120Hf21Sc21H18N135O60", "method": "Quenched from the melt with the learned potential PET-MAD, and partly relaxed in r²SCAN with the channel's inner planes held. The barriers use this stack's line-up, HSE06 edges for the channel, and dielectric-dependent PBE0 edges for the vibrating glass. The channel is two mirrored halves, whose backs are capped with hydrogen and face each other across a gap.", "check_against_measurements": {"summary": "Barriers for holes were compared with 18 photoemission values from three groups, mostly of simple oxides on GaN. A change of insulator within one group's values was 0.63 eV off, against 1.03 eV for predicting no change, but among the metal oxides alone it was hardly better than predicting no change. Barriers for electrons failed the same check (1.6 eV off, no better than no change), and oxynitrides, the interface's own dipole and the other properties are unchecked.", "properties": {"barrier for holes": {"bar": "missed, with an error in a change of 0.63 eV, where 0.5 was allowed and predicting no change gives 1.03", "least_change_taken_as_resolved": "0.65 eV"}}, "failed": {"barrier for electrons": "an error in a change of 1.63 eV, against a bar of 0.50 and 1.60 for predicting no change"}}, "known_limit": "Against 12 measured cases on GaN and SiC, ten of this method's conduction edges were within about 0.8 eV, as often high as low. MgO's was about 3 eV too low, and that of an oxide of Al and Ti 1.5 eV too high. So a change in the barrier for electrons between insulators was no better than predicting none.", "caveats": ["By our own rule, a cell is partly crystallised if its cations' strongest Bragg peak is over half a perfect crystal's. Glassy ones have 0.15 to 0.4 of it, and some lie between.", "The hybrid's gaps of these glasses can miss those of real films by about 2 eV either way. Silica's is 9.9 eV against a measured 8.9 (Afanas'ev and Stesmans, 2000), and MgO's barriers on GaN are 2.3 eV for holes and 0.1 for electrons, against a measured 1.2 and 2.8 (Supardan and colleagues, 2019)."], "against_photoemission": "This very pair wasn't compared. In the check's HfO₂ on GaN, the barrier for holes is 0.31 eV above the median of 2 series of measurements (whose values span 1.3 eV). Nitrogen moves the valence edge, and this design may miss by another amount.", "quench_ps": 13.8, "partly_crystallised": false, "strongest_bragg_peak_of_the_cations": 0.294, "barriers_ev": {"electrons": 1.544, "holes": 0.017}, "r2scan_gap_at_one_k_point_ev": 1.792, "largest_force_left_ev_angstrom": 0.144, "structure_from_learned_potential": {"lattice_angstrom": [[9.567, 5.524, 0.0], [-9.567, 5.524, 0.0], [0.0, 0.0, 44.511]], "sites_fractional": [["Ga", 0.9938, 0.4951, 0.6311], ["Ga", 0.162, 0.8311, 0.6291], ["Ga", 0.9932, 0.9964, 0.6296], ["Ga", 0.1606, 0.3273, 0.6308], ["Ga", 0.3305, 0.6616, 0.6278], ["Ga", 0.328, 0.1613, 0.6298], ["Ga", 0.4953, 0.4929, 0.6292], ["Ga", 0.6606, 0.8295, 0.6304], ["Ga", 0.494, 0.9945, 0.6306], ["Ga", 0.6615, 0.3283, 0.6319], ["Ga", 0.8263, 0.6594, 0.6305], ["Ga", 0.8289, 0.1641, 0.6297], ["N", 0.1608, 0.6616, 0.6162], ["N", 0.328, 0.9966, 0.6152], ["N", 0.1611, 0.1618, 0.6158], ["N", 0.3286, 0.4929, 0.6156], ["N", 0.4968, 0.8288, 0.615], ["N", 0.4962, 0.3279, 0.6159], ["N", 0.6619, 0.6622, 0.6164], ["N", 0.8276, 0.9968, 0.616], ["N", 0.6626, 0.1636, 0.6161], ["N", 0.8282, 0.4952, 0.6164], ["N", 0.9923, 0.8281, 0.6164], ["N", 0.996, 0.3305, 0.6161], ["Ga", 0.1655, 0.6657, 0.5719], ["Ga", 0.3332, 0.9999, 0.5718], ["Ga", 0.1663, 0.1663, 0.5719], ["Ga", 0.3328, 0.4987, 0.5717], ["Ga", 0.5002, 0.8334, 0.5716], ["Ga", 0.4999, 0.3324, 0.572], ["Ga", 0.6663, 0.6664, 0.5721], ["Ga", 0.8325, 0.9998, 0.5719], ["Ga", 0.6661, 0.1666, 0.5723], ["Ga", 0.8326, 0.4991, 0.5723], ["Ga", 0.9989, 0.8326, 0.572], ["Ga", 0.9996, 0.3332, 0.5721], ["N", 0.0, 0.5, 0.5576], ["N", 0.1667, 0.8333, 0.5576], ["N", 0.0, 0.0, 0.5576], ["N", 0.1667, 0.3333, 0.5576], ["N", 0.3333, 0.6667, 0.5576], ["N", 0.3333, 0.1667, 0.5576], ["N", 0.5, 0.5, 0.5576], ["N", 0.6667, 0.8333, 0.5576], ["N", 0.5, 0.0, 0.5576], ["N", 0.6667, 0.3333, 0.5576], ["N", 0.8333, 0.6667, 0.5576], ["N", 0.8333, 0.1667, 0.5576], ["Ga", 0.0, 0.5, 0.5137], ["Ga", 0.1667, 0.8333, 0.5137], ["Ga", 0.0, 0.0, 0.5137], ["Ga", 0.1667, 0.3333, 0.5137], ["Ga", 0.3333, 0.6667, 0.5137], ["Ga", 0.3333, 0.1667, 0.5137], ["Ga", 0.5, 0.5, 0.5137], ["Ga", 0.6667, 0.8333, 0.5137], ["Ga", 0.5, 0.0, 0.5137], ["Ga", 0.6667, 0.3333, 0.5137], ["Ga", 0.8333, 0.6667, 0.5137], ["Ga", 0.8333, 0.1667, 0.5137], ["N", 0.1667, 0.6667, 0.4993], ["N", 0.3333, 1.0, 0.4993], ["N", 0.1667, 0.1667, 0.4993], ["N", 0.3333, 0.5, 0.4993], ["N", 0.5, 0.8333, 0.4993], ["N", 0.5, 0.3333, 0.4993], ["N", 0.6667, 0.6667, 0.4993], ["N", 0.8333, 1.0, 0.4993], ["N", 0.6667, 0.1667, 0.4993], ["N", 0.8333, 0.5, 0.4993], ["N", 0.0, 0.8333, 0.4993], ["N", 1.0, 0.3333, 0.4993], ["Ga", 0.1667, 0.6667, 0.4553], ["Ga", 0.3333, 1.0, 0.4553], ["Ga", 0.1667, 0.1667, 0.4553], ["Ga", 0.3333, 0.5, 0.4553], ["Ga", 0.5, 0.8333, 0.4553], ["Ga", 0.5, 0.3333, 0.4553], ["Ga", 0.6667, 0.6667, 0.4553], ["Ga", 0.8333, 1.0, 0.4553], ["Ga", 0.6667, 0.1667, 0.4553], ["Ga", 0.8333, 0.5, 0.4553], ["Ga", 0.0, 0.8333, 0.4553], ["Ga", 1.0, 0.3333, 0.4553], ["N", 0.0, 0.5, 0.4409], ["N", 0.1667, 0.8333, 0.4409], ["N", 0.0, 0.0, 0.4409], ["N", 0.1667, 0.3333, 0.4409], ["N", 0.3333, 0.6667, 0.4409], ["N", 0.3333, 0.1667, 0.4409], ["N", 0.5, 0.5, 0.4409], ["N", 0.6667, 0.8333, 0.4409], ["N", 0.5, 0.0, 0.4409], ["N", 0.6667, 0.3333, 0.4409], ["N", 0.8333, 0.6667, 0.4409], ["N", 0.8333, 0.1667, 0.4409], ["Ga", 0.0, 0.5, 0.397], ["Ga", 0.1667, 0.8333, 0.397], ["Ga", 0.0, 0.0, 0.397], ["Ga", 0.1667, 0.3333, 0.397], ["Ga", 0.3333, 0.6667, 0.397], ["Ga", 0.3333, 0.1667, 0.397], ["Ga", 0.5, 0.5, 0.397], ["Ga", 0.6667, 0.8333, 0.397], ["Ga", 0.5, 0.0, 0.397], ["Ga", 0.6667, 0.3333, 0.397], ["Ga", 0.8333, 0.6667, 0.397], ["Ga", 0.8333, 0.1667, 0.397], ["N", 0.1667, 0.6667, 0.3826], ["N", 0.3333, 1.0, 0.3826], ["N", 0.1667, 0.1667, 0.3826], ["N", 0.3333, 0.5, 0.3826], ["N", 0.5, 0.8333, 0.3826], ["N", 0.5, 0.3333, 0.3826], ["N", 0.6667, 0.6667, 0.3826], ["N", 0.8333, 1.0, 0.3826], ["N", 0.6667, 0.1667, 0.3826], ["N", 0.8333, 0.5, 0.3826], ["N", 0.0, 0.8333, 0.3826], ["N", 1.0, 0.3333, 0.3826], ["H", 0.3333, 1.0, 0.3597], ["H", 0.1667, 0.1667, 0.3597], ["H", 0.3333, 0.5, 0.3597], ["H", 0.5, 0.8333, 0.3597], ["H", 0.6667, 0.6667, 0.3597], ["H", 0.6667, 0.1667, 0.3597], ["H", 0.8333, 0.5, 0.3597], ["H", 0.0, 0.8333, 0.3597], ["H", 1.0, 0.3333, 0.3597], ["Ga", 0.0027, 0.5092, 0.003], ["Ga", 0.1764, 0.8391, 0.0024], ["Ga", 0.003, 0.0044, 0.0073], ["Ga", 0.1736, 0.3426, 0.998], ["Ga", 0.3348, 0.6682, 0.9991], ["Ga", 0.3402, 0.1746, 0.9974], ["Ga", 0.5029, 0.5063, 0.9968], ["Ga", 0.664, 0.8377, 0.9992], ["Ga", 0.5043, 0.0071, 0.9999], ["Ga", 0.6682, 0.3369, 0.9989], ["Ga", 0.8294, 0.6699, 0.0007], ["Ga", 0.8381, 0.1755, 0.0009], ["N", 0.1719, 0.6714, 0.0156], ["N", 0.3387, 0.0093, 0.0143], ["N", 0.1713, 0.1723, 0.013], ["N", 0.339, 0.505, 0.0143], ["N", 0.4995, 0.8383, 0.0142], ["N", 0.5029, 0.3397, 0.0133], ["N", 0.6664, 0.6725, 0.0142], ["N", 0.8349, 0.0048, 0.0137], ["N", 0.6702, 0.1723, 0.0146], ["N", 0.8319, 0.5044, 0.0144], ["N", 0.0029, 0.8357, 0.0142], ["N", 0.0049, 0.3405, 0.0148], ["Ga", 0.1684, 0.667, 0.0591], ["Ga", 0.3351, 0.0023, 0.0583], ["Ga", 0.17, 0.17, 0.0585], ["Ga", 0.3349, 0.5011, 0.0578], ["Ga", 0.4993, 0.8336, 0.058], ["Ga", 0.5007, 0.3349, 0.0574], ["Ga", 0.6653, 0.6665, 0.058], ["Ga", 0.8314, 0.0001, 0.059], ["Ga", 0.6667, 0.1676, 0.0583], ["Ga", 0.8322, 0.4996, 0.0586], ["Ga", 0.0001, 0.8318, 0.0593], ["Ga", 0.0014, 0.3341, 0.0584], ["N", 0.0, 0.5, 0.0727], ["N", 0.1667, 0.8333, 0.0727], ["N", 0.0, 0.0, 0.0727], ["N", 0.1667, 0.3333, 0.0727], ["N", 0.3333, 0.6667, 0.0727], ["N", 0.3333, 0.1667, 0.0727], ["N", 0.5, 0.5, 0.0727], ["N", 0.6667, 0.8333, 0.0727], ["N", 0.5, 0.0, 0.0727], ["N", 0.6667, 0.3333, 0.0727], ["N", 0.8333, 0.6667, 0.0727], ["N", 0.8333, 0.1667, 0.0727], ["Ga", 0.0, 0.5, 0.1167], ["Ga", 0.1667, 0.8333, 0.1167], ["Ga", 0.0, 0.0, 0.1167], ["Ga", 0.1667, 0.3333, 0.1167], ["Ga", 0.3333, 0.6667, 0.1167], ["Ga", 0.3333, 0.1667, 0.1167], ["Ga", 0.5, 0.5, 0.1167], ["Ga", 0.6667, 0.8333, 0.1167], ["Ga", 0.5, 0.0, 0.1167], ["Ga", 0.6667, 0.3333, 0.1167], ["Ga", 0.8333, 0.6667, 0.1167], ["Ga", 0.8333, 0.1667, 0.1167], ["N", 0.1667, 0.6667, 0.1311], ["N", 0.3333, 1.0, 0.1311], ["N", 0.1667, 0.1667, 0.1311], ["N", 0.3333, 0.5, 0.1311], ["N", 0.5, 0.8333, 0.1311], ["N", 0.5, 0.3333, 0.1311], ["N", 0.6667, 0.6667, 0.1311], ["N", 0.8333, 1.0, 0.1311], ["N", 0.6667, 0.1667, 0.1311], ["N", 0.8333, 0.5, 0.1311], ["N", 0.0, 0.8333, 0.1311], ["N", 1.0, 0.3333, 0.1311], ["Ga", 0.1667, 0.6667, 0.175], ["Ga", 0.3333, 1.0, 0.175], ["Ga", 0.1667, 0.1667, 0.175], ["Ga", 0.3333, 0.5, 0.175], ["Ga", 0.5, 0.8333, 0.175], ["Ga", 0.5, 0.3333, 0.175], ["Ga", 0.6667, 0.6667, 0.175], ["Ga", 0.8333, 1.0, 0.175], ["Ga", 0.6667, 0.1667, 0.175], ["Ga", 0.8333, 0.5, 0.175], ["Ga", 0.0, 0.8333, 0.175], ["Ga", 1.0, 0.3333, 0.175], ["N", 0.0, 0.5, 0.1894], ["N", 0.1667, 0.8333, 0.1894], ["N", 0.0, 0.0, 0.1894], ["N", 0.1667, 0.3333, 0.1894], ["N", 0.3333, 0.6667, 0.1894], ["N", 0.3333, 0.1667, 0.1894], ["N", 0.5, 0.5, 0.1894], ["N", 0.6667, 0.8333, 0.1894], ["N", 0.5, 0.0, 0.1894], ["N", 0.6667, 0.3333, 0.1894], ["N", 0.8333, 0.6667, 0.1894], ["N", 0.8333, 0.1667, 0.1894], ["Ga", 0.0, 0.5, 0.2334], ["Ga", 0.1667, 0.8333, 0.2334], ["Ga", 0.0, 0.0, 0.2334], ["Ga", 0.1667, 0.3333, 0.2334], ["Ga", 0.3333, 0.6667, 0.2334], ["Ga", 0.3333, 0.1667, 0.2334], ["Ga", 0.5, 0.5, 0.2334], ["Ga", 0.6667, 0.8333, 0.2334], ["Ga", 0.5, 0.0, 0.2334], ["Ga", 0.6667, 0.3333, 0.2334], ["Ga", 0.8333, 0.6667, 0.2334], ["Ga", 0.8333, 0.1667, 0.2334], ["N", 0.1667, 0.6667, 0.2478], ["N", 0.3333, 1.0, 0.2478], ["N", 0.1667, 0.1667, 0.2478], ["N", 0.3333, 0.5, 0.2478], ["N", 0.5, 0.8333, 0.2478], ["N", 0.5, 0.3333, 0.2478], ["N", 0.6667, 0.6667, 0.2478], ["N", 0.8333, 1.0, 0.2478], ["N", 0.6667, 0.1667, 0.2478], ["N", 0.8333, 0.5, 0.2478], ["N", 0.0, 0.8333, 0.2478], ["N", 1.0, 0.3333, 0.2478], ["H", 0.3333, 1.0, 0.2707], ["H", 0.1667, 0.1667, 0.2707], ["H", 0.3333, 0.5, 0.2707], ["H", 0.5, 0.8333, 0.2707], ["H", 0.6667, 0.6667, 0.2707], ["H", 0.6667, 0.1667, 0.2707], ["H", 0.8333, 0.5, 0.2707], ["H", 0.0, 0.8333, 0.2707], ["H", 1.0, 0.3333, 0.2707], ["Hf", 0.328, 0.4987, 0.6949], ["Sc", 0.2058, 0.279, 0.7625], ["Sc", 0.9951, 0.3085, 0.8713], ["O", 0.3146, 0.8073, 0.7348], ["Hf", 0.6465, 0.878, 0.8741], ["O", 0.4783, 0.609, 0.7889], ["Sc", 0.8515, 0.4808, 0.8763], ["Hf", 0.0072, 0.7132, 0.9389], ["Hf", 0.3412, 0.63, 0.759], ["Sc", 0.246, 0.2381, 0.8721], ["O", 0.3412, 0.8804, 0.9024], ["O", 0.9535, 0.5435, 0.7816], ["O", 0.965, 0.4695, 0.6734], ["O", 0.3165, 0.1504, 0.8357], ["O", 0.6495, 0.006, 0.9073], ["O", 0.1589, 0.4784, 0.9031], ["Sc", 0.6347, 0.1364, 0.6935], ["O", 0.8182, 0.064, 0.8491], ["O", 0.3459, 0.6708, 0.9573], ["O", 0.6544, 0.8423, 0.9582], ["O", 0.8671, 0.3221, 0.9078], ["O", 0.6741, 0.8258, 0.6722], ["O", 0.3204, 0.1725, 0.6718], ["N", 0.4816, 0.9781, 0.6719], ["Sc", 0.5606, 0.5112, 0.7627], ["O", 0.8388, 0.3295, 0.726], ["Hf", 0.3678, 0.8266, 0.8178], ["O", 0.8255, 0.9874, 0.7818], ["Sc", 0.1043, 0.7227, 0.7592], ["O", 0.6439, 0.4827, 0.7216], ["N", 0.6671, 0.0192, 0.7277], ["O", 0.2174, 0.6792, 0.7879], ["O", 0.356, 0.1793, 0.9556], ["Sc", 0.318, 0.8154, 0.6891], ["Hf", 0.9467, 0.9168, 0.7598], ["O", 0.6403, 0.7517, 0.8382], ["Hf", 0.521, 0.3541, 0.9295], ["O", 0.0485, 0.5166, 0.8511], ["Sc", 0.9968, 0.8217, 0.6947], ["N", 0.5336, 0.9585, 0.8446], ["O", 0.8324, 0.6848, 0.9586], ["Hf", 0.7094, 0.1517, 0.8277], ["N", 0.2112, 0.4436, 0.7824], ["Hf", 0.1693, 0.973, 0.8141], ["O", 0.1538, 0.8247, 0.6709], ["O", 0.3126, 0.3108, 0.7211], ["O", 0.3858, 0.3296, 0.7825], ["Hf", 0.4816, 0.2982, 0.6995], ["O", 0.1877, 0.8336, 0.961], ["O", 0.3392, 0.9732, 0.7877], ["Hf", 0.8227, 0.1696, 0.7588], ["Hf", 0.6813, 0.172, 0.9312], ["Hf", 0.5009, 0.3188, 0.8169], ["N", 0.9095, 0.2503, 0.7999], ["Hf", 0.0204, 0.3832, 0.9405], ["O", 0.8107, 0.5957, 0.8454], ["Sc", 0.0531, 0.465, 0.805], ["O", 0.1498, 0.3133, 0.8407], ["O", 0.827, 0.1585, 0.673], ["N", 0.1801, 0.3685, 0.9569], ["O", 0.5193, 0.0201, 0.9581], ["O", 0.8214, 0.8319, 0.7205], ["Hf", 0.8023, 0.991, 0.7005], ["N", 0.6524, 0.3265, 0.6747], ["Hf", 0.0077, 0.3371, 0.7002], ["Sc", 0.6481, 0.6609, 0.6989], ["O", 0.0511, 0.1697, 0.8907], ["O", 0.566, 0.2095, 0.8414], ["Sc", 0.6813, 0.7124, 0.9328], ["O", 0.8483, 0.2076, 0.9596], ["Sc", 0.3343, 0.4899, 0.822], ["O", 0.2575, 0.0736, 0.8894], ["O", 0.4713, 0.4432, 0.8446], ["O", 0.4906, 0.8384, 0.7799], ["Sc", 0.9762, 0.1186, 0.8186], ["O", 0.6608, 0.3251, 0.9567], ["N", 0.5133, 0.5117, 0.9538], ["O", 0.7534, 0.7173, 0.7757], ["O", 0.0602, 0.9029, 0.9236], ["O", 0.0049, 0.5354, 0.9609], ["N", 0.6607, 0.4438, 0.79], ["Sc", 0.1477, 0.1466, 0.6966], ["O", 0.2406, 0.8713, 0.8434], ["Sc", 0.658, 0.6139, 0.8672], ["O", 0.0981, 0.9744, 0.7261], ["Sc", 0.9882, 0.9631, 0.8879], ["O", 0.6811, 0.4929, 0.9005], ["Hf", 0.8211, 0.4841, 0.7019], ["O", 0.8191, 0.3101, 0.8542], ["N", 0.4985, 0.7003, 0.9032], ["Sc", 0.1988, 0.6552, 0.8783], ["O", 0.4929, 0.1513, 0.725], ["O", 0.3222, 0.6517, 0.8417], ["N", 0.7806, 0.8108, 0.8918], ["O", 0.0299, 0.9804, 0.842], ["O", 0.9731, 0.6626, 0.7224], ["Hf", 0.3465, 0.513, 0.9297], ["Hf", 0.4809, 0.9984, 0.7546], ["O", 0.9843, 0.9909, 0.672], ["Sc", 0.2787, 0.0022, 0.9302], ["N", 0.4767, 0.6148, 0.727], ["Hf", 0.4135, 0.0493, 0.8684], ["O", 0.1768, 0.4953, 0.7228], ["O", 0.82, 0.648, 0.6737], ["O", 0.371, 0.3678, 0.9039], ["N", 0.1511, 0.3227, 0.6734], ["O", 0.0173, 0.6371, 0.8995], ["N", 0.0235, 0.8163, 0.7854], ["N", 0.9765, 0.1606, 0.727], ["O", 0.1027, 0.0927, 0.7856], ["Hf", 0.8377, 0.6145, 0.8006], ["O", 0.4911, 0.4881, 0.6722], ["Sc", 0.648, 0.8019, 0.7961], ["Sc", 0.4793, 0.8417, 0.9328], ["O", 0.5258, 0.1805, 0.9055], ["O", 0.6404, 0.1288, 0.7822], ["O", 0.3268, 0.6514, 0.6698]]}, "structure_after_r2scan": {"lattice_angstrom": [[9.567, 5.524, 0.0], [-9.567, 5.524, 0.0], [0.0, 0.0, 44.511]], "sites_fractional": [["Ga", 0.9943, 0.4945, 0.6314], ["Ga", 0.1631, 0.8306, 0.6294], ["Ga", 0.9943, 0.9957, 0.6298], ["Ga", 0.1611, 0.3266, 0.6312], ["Ga", 0.3313, 0.6612, 0.6282], ["Ga", 0.3288, 0.1612, 0.63], ["Ga", 0.4963, 0.493, 0.6294], ["Ga", 0.6616, 0.829, 0.6306], ["Ga", 0.4945, 0.9937, 0.6309], ["Ga", 0.6621, 0.3279, 0.6323], ["Ga", 0.8273, 0.6592, 0.6309], ["Ga", 0.8296, 0.1633, 0.63], ["N", 0.1616, 0.6611, 0.6163], ["N", 0.3286, 0.9964, 0.6153], ["N", 0.1618, 0.1612, 0.6159], ["N", 0.3295, 0.4927, 0.6157], ["N", 0.4975, 0.828, 0.6151], ["N", 0.4968, 0.3278, 0.616], ["N", 0.663, 0.662, 0.6164], ["N", 0.8286, 0.9964, 0.6161], ["N", 0.6636, 0.1632, 0.6163], ["N", 0.8291, 0.4951, 0.6165], ["N", 0.9935, 0.8276, 0.6165], ["N", 0.9962, 0.33, 0.6162], ["Ga", 0.1655, 0.6656, 0.5722], ["Ga", 0.3332, 1.0, 0.572], ["Ga", 0.1664, 0.1663, 0.5722], ["Ga", 0.3328, 0.4986, 0.5719], ["Ga", 0.5003, 0.8333, 0.5718], ["Ga", 0.5, 0.3324, 0.5722], ["Ga", 0.6664, 0.6663, 0.5723], ["Ga", 0.8326, 0.9998, 0.5721], ["Ga", 0.6662, 0.1665, 0.5725], ["Ga", 0.8326, 0.4991, 0.5726], ["Ga", 0.999, 0.8326, 0.5723], ["Ga", 0.9996, 0.3331, 0.5723], ["N", 0.0, 0.5, 0.5576], ["N", 0.1667, 0.8333, 0.5576], ["N", 0.0, 0.0, 0.5576], ["N", 0.1667, 0.3333, 0.5576], ["N", 0.3333, 0.6667, 0.5576], ["N", 0.3333, 0.1667, 0.5576], ["N", 0.5, 0.5, 0.5576], ["N", 0.6667, 0.8333, 0.5576], ["N", 0.5, 0.0, 0.5576], ["N", 0.6667, 0.3333, 0.5576], ["N", 0.8333, 0.6667, 0.5576], ["N", 0.8333, 0.1667, 0.5576], ["Ga", 0.0, 0.5, 0.5137], ["Ga", 0.1667, 0.8333, 0.5137], ["Ga", 0.0, 0.0, 0.5137], ["Ga", 0.1667, 0.3333, 0.5137], ["Ga", 0.3333, 0.6667, 0.5137], ["Ga", 0.3333, 0.1667, 0.5137], ["Ga", 0.5, 0.5, 0.5137], ["Ga", 0.6667, 0.8333, 0.5137], ["Ga", 0.5, 0.0, 0.5137], ["Ga", 0.6667, 0.3333, 0.5137], ["Ga", 0.8333, 0.6667, 0.5137], ["Ga", 0.8333, 0.1667, 0.5137], ["N", 0.1667, 0.6667, 0.4993], ["N", 0.3333, 1.0, 0.4993], ["N", 0.1667, 0.1667, 0.4993], ["N", 0.3333, 0.5, 0.4993], ["N", 0.5, 0.8333, 0.4993], ["N", 0.5, 0.3333, 0.4993], ["N", 0.6667, 0.6667, 0.4993], ["N", 0.8333, 1.0, 0.4993], ["N", 0.6667, 0.1667, 0.4993], ["N", 0.8333, 0.5, 0.4993], ["N", 0.0, 0.8333, 0.4993], ["N", 1.0, 0.3333, 0.4993], ["Ga", 0.1667, 0.6667, 0.4553], ["Ga", 0.3333, 1.0, 0.4553], ["Ga", 0.1667, 0.1667, 0.4553], ["Ga", 0.3333, 0.5, 0.4553], ["Ga", 0.5, 0.8333, 0.4553], ["Ga", 0.5, 0.3333, 0.4553], ["Ga", 0.6667, 0.6667, 0.4553], ["Ga", 0.8333, 1.0, 0.4553], ["Ga", 0.6667, 0.1667, 0.4553], ["Ga", 0.8333, 0.5, 0.4553], ["Ga", 0.0, 0.8333, 0.4553], ["Ga", 1.0, 0.3333, 0.4553], ["N", 0.0, 0.5, 0.4409], ["N", 0.1667, 0.8333, 0.4409], ["N", 0.0, 0.0, 0.4409], ["N", 0.1667, 0.3333, 0.4409], ["N", 0.3333, 0.6667, 0.4409], ["N", 0.3333, 0.1667, 0.4409], ["N", 0.5, 0.5, 0.4409], ["N", 0.6667, 0.8333, 0.4409], ["N", 0.5, 0.0, 0.4409], ["N", 0.6667, 0.3333, 0.4409], ["N", 0.8333, 0.6667, 0.4409], ["N", 0.8333, 0.1667, 0.4409], ["Ga", 0.0, 0.5, 0.397], ["Ga", 0.1667, 0.8333, 0.397], ["Ga", 0.0, 0.0, 0.397], ["Ga", 0.1667, 0.3333, 0.397], ["Ga", 0.3333, 0.6667, 0.397], ["Ga", 0.3333, 0.1667, 0.397], ["Ga", 0.5, 0.5, 0.397], ["Ga", 0.6667, 0.8333, 0.397], ["Ga", 0.5, 0.0, 0.397], ["Ga", 0.6667, 0.3333, 0.397], ["Ga", 0.8333, 0.6667, 0.397], ["Ga", 0.8333, 0.1667, 0.397], ["N", 0.1667, 0.6667, 0.3826], ["N", 0.3333, 1.0, 0.3826], ["N", 0.1667, 0.1667, 0.3826], ["N", 0.3333, 0.5, 0.3826], ["N", 0.5, 0.8333, 0.3826], ["N", 0.5, 0.3333, 0.3826], ["N", 0.6667, 0.6667, 0.3826], ["N", 0.8333, 1.0, 0.3826], ["N", 0.6667, 0.1667, 0.3826], ["N", 0.8333, 0.5, 0.3826], ["N", 0.0, 0.8333, 0.3826], ["N", 1.0, 0.3333, 0.3826], ["H", 0.3333, 1.0, 0.3597], ["H", 0.1667, 0.1667, 0.3597], ["H", 0.3333, 0.5, 0.3597], ["H", 0.5, 0.8333, 0.3597], ["H", 0.6667, 0.6667, 0.3597], ["H", 0.6667, 0.1667, 0.3597], ["H", 0.8333, 0.5, 0.3597], ["H", 0.0, 0.8333, 0.3597], ["H", 1.0, 0.3333, 0.3597], ["Ga", 0.0041, 0.5084, 0.0027], ["Ga", 0.1781, 0.8387, 0.0022], ["Ga", 0.0044, 0.0045, 0.0067], ["Ga", 0.1748, 0.3433, 0.998], ["Ga", 0.3371, 0.6682, 0.999], ["Ga", 0.3416, 0.1743, 0.9973], ["Ga", 0.5045, 0.5058, 0.9966], ["Ga", 0.6658, 0.8372, 0.999], ["Ga", 0.5059, 0.0064, 0.9996], ["Ga", 0.6693, 0.3365, 0.9985], ["Ga", 0.831, 0.6692, 0.0005], ["Ga", 0.8394, 0.1758, 0.0006], ["N", 0.1734, 0.6709, 0.0156], ["N", 0.3404, 0.009, 0.0143], ["N", 0.1727, 0.1722, 0.0132], ["N", 0.3411, 0.5054, 0.0145], ["N", 0.5015, 0.8383, 0.0143], ["N", 0.5044, 0.3392, 0.0134], ["N", 0.6685, 0.6724, 0.0142], ["N", 0.8364, 0.0051, 0.0137], ["N", 0.6713, 0.1722, 0.0145], ["N", 0.8334, 0.5039, 0.0144], ["N", 0.0045, 0.8358, 0.0142], ["N", 0.0057, 0.3403, 0.015], ["Ga", 0.1686, 0.6668, 0.0589], ["Ga", 0.3354, 0.0024, 0.058], ["Ga", 0.1702, 0.17, 0.0582], ["Ga", 0.3352, 0.5012, 0.0576], ["Ga", 0.4994, 0.8336, 0.0578], ["Ga", 0.5008, 0.3349, 0.0572], ["Ga", 0.6654, 0.6664, 0.0578], ["Ga", 0.8315, 0.0002, 0.0586], ["Ga", 0.6667, 0.1676, 0.058], ["Ga", 0.8322, 0.4995, 0.0582], ["Ga", 0.0002, 0.8318, 0.059], ["Ga", 0.0014, 0.3343, 0.0583], ["N", 0.0, 0.5, 0.0727], ["N", 0.1667, 0.8333, 0.0727], ["N", 0.0, 0.0, 0.0727], ["N", 0.1667, 0.3333, 0.0727], ["N", 0.3333, 0.6667, 0.0727], ["N", 0.3333, 0.1667, 0.0727], ["N", 0.5, 0.5, 0.0727], ["N", 0.6667, 0.8333, 0.0727], ["N", 0.5, 0.0, 0.0727], ["N", 0.6667, 0.3333, 0.0727], ["N", 0.8333, 0.6667, 0.0727], ["N", 0.8333, 0.1667, 0.0727], ["Ga", 0.0, 0.5, 0.1167], ["Ga", 0.1667, 0.8333, 0.1167], ["Ga", 0.0, 0.0, 0.1167], ["Ga", 0.1667, 0.3333, 0.1167], ["Ga", 0.3333, 0.6667, 0.1167], ["Ga", 0.3333, 0.1667, 0.1167], ["Ga", 0.5, 0.5, 0.1167], ["Ga", 0.6667, 0.8333, 0.1167], ["Ga", 0.5, 0.0, 0.1167], ["Ga", 0.6667, 0.3333, 0.1167], ["Ga", 0.8333, 0.6667, 0.1167], ["Ga", 0.8333, 0.1667, 0.1167], ["N", 0.1667, 0.6667, 0.1311], ["N", 0.3333, 1.0, 0.1311], ["N", 0.1667, 0.1667, 0.1311], ["N", 0.3333, 0.5, 0.1311], ["N", 0.5, 0.8333, 0.1311], ["N", 0.5, 0.3333, 0.1311], ["N", 0.6667, 0.6667, 0.1311], ["N", 0.8333, 1.0, 0.1311], ["N", 0.6667, 0.1667, 0.1311], ["N", 0.8333, 0.5, 0.1311], ["N", 0.0, 0.8333, 0.1311], ["N", 1.0, 0.3333, 0.1311], ["Ga", 0.1667, 0.6667, 0.175], ["Ga", 0.3333, 1.0, 0.175], ["Ga", 0.1667, 0.1667, 0.175], ["Ga", 0.3333, 0.5, 0.175], ["Ga", 0.5, 0.8333, 0.175], ["Ga", 0.5, 0.3333, 0.175], ["Ga", 0.6667, 0.6667, 0.175], ["Ga", 0.8333, 1.0, 0.175], ["Ga", 0.6667, 0.1667, 0.175], ["Ga", 0.8333, 0.5, 0.175], ["Ga", 0.0, 0.8333, 0.175], ["Ga", 1.0, 0.3333, 0.175], ["N", 0.0, 0.5, 0.1894], ["N", 0.1667, 0.8333, 0.1894], ["N", 0.0, 0.0, 0.1894], ["N", 0.1667, 0.3333, 0.1894], ["N", 0.3333, 0.6667, 0.1894], ["N", 0.3333, 0.1667, 0.1894], ["N", 0.5, 0.5, 0.1894], ["N", 0.6667, 0.8333, 0.1894], ["N", 0.5, 0.0, 0.1894], ["N", 0.6667, 0.3333, 0.1894], ["N", 0.8333, 0.6667, 0.1894], ["N", 0.8333, 0.1667, 0.1894], ["Ga", 0.0, 0.5, 0.2334], ["Ga", 0.1667, 0.8333, 0.2334], ["Ga", 0.0, 0.0, 0.2334], ["Ga", 0.1667, 0.3333, 0.2334], ["Ga", 0.3333, 0.6667, 0.2334], ["Ga", 0.3333, 0.1667, 0.2334], ["Ga", 0.5, 0.5, 0.2334], ["Ga", 0.6667, 0.8333, 0.2334], ["Ga", 0.5, 0.0, 0.2334], ["Ga", 0.6667, 0.3333, 0.2334], ["Ga", 0.8333, 0.6667, 0.2334], ["Ga", 0.8333, 0.1667, 0.2334], ["N", 0.1667, 0.6667, 0.2478], ["N", 0.3333, 1.0, 0.2478], ["N", 0.1667, 0.1667, 0.2478], ["N", 0.3333, 0.5, 0.2478], ["N", 0.5, 0.8333, 0.2478], ["N", 0.5, 0.3333, 0.2478], ["N", 0.6667, 0.6667, 0.2478], ["N", 0.8333, 1.0, 0.2478], ["N", 0.6667, 0.1667, 0.2478], ["N", 0.8333, 0.5, 0.2478], ["N", 0.0, 0.8333, 0.2478], ["N", 1.0, 0.3333, 0.2478], ["H", 0.3333, 1.0, 0.2707], ["H", 0.1667, 0.1667, 0.2707], ["H", 0.3333, 0.5, 0.2707], ["H", 0.5, 0.8333, 0.2707], ["H", 0.6667, 0.6667, 0.2707], ["H", 0.6667, 0.1667, 0.2707], ["H", 0.8333, 0.5, 0.2707], ["H", 0.0, 0.8333, 0.2707], ["H", 1.0, 0.3333, 0.2707], ["Hf", 0.3301, 0.4973, 0.695], ["Sc", 0.2047, 0.2784, 0.762], ["Sc", 0.9853, 0.2955, 0.8703], ["O", 0.3163, 0.8066, 0.735], ["Hf", 0.6504, 0.8777, 0.8741], ["O", 0.4789, 0.6094, 0.7891], ["Sc", 0.8558, 0.4816, 0.876], ["Hf", 0.0108, 0.7128, 0.9388], ["Hf", 0.3428, 0.6302, 0.7591], ["Sc", 0.2448, 0.2367, 0.8721], ["O", 0.3441, 0.8795, 0.9026], ["O", 0.9553, 0.5448, 0.7821], ["O", 0.9654, 0.4686, 0.6734], ["O", 0.3162, 0.1516, 0.8361], ["O", 0.6536, 0.0053, 0.9077], ["O", 0.1639, 0.4788, 0.9035], ["Sc", 0.6361, 0.1353, 0.6934], ["O", 0.8255, 0.0729, 0.8502], ["O", 0.3518, 0.6713, 0.9577], ["O", 0.6588, 0.8412, 0.9583], ["O", 0.8666, 0.3189, 0.9073], ["O", 0.677, 0.8251, 0.6721], ["O", 0.3223, 0.1721, 0.6718], ["N", 0.4831, 0.9762, 0.6719], ["Sc", 0.5614, 0.5112, 0.7629], ["O", 0.8403, 0.3293, 0.7261], ["Hf", 0.3684, 0.825, 0.8179], ["O", 0.8271, 0.9885, 0.7821], ["Sc", 0.1062, 0.7236, 0.7596], ["O", 0.6454, 0.4814, 0.7217], ["N", 0.6685, 0.0182, 0.7279], ["O", 0.2182, 0.6783, 0.7882], ["O", 0.3589, 0.1779, 0.9559], ["Sc", 0.3197, 0.8135, 0.6895], ["Hf", 0.9469, 0.916, 0.7599], ["O", 0.6479, 0.7549, 0.838], ["Hf", 0.5237, 0.3536, 0.9289], ["O", 0.0472, 0.511, 0.852], ["Sc", 0.9983, 0.8201, 0.6949], ["N", 0.5347, 0.9552, 0.8451], ["O", 0.836, 0.6834, 0.9588], ["Hf", 0.7084, 0.1501, 0.8276], ["N", 0.2115, 0.4432, 0.7823], ["Hf", 0.172, 0.9746, 0.8139], ["O", 0.1559, 0.8232, 0.6711], ["O", 0.3149, 0.3103, 0.7209], ["O", 0.3849, 0.3323, 0.7835], ["Hf", 0.4827, 0.2969, 0.6999], ["O", 0.1911, 0.8322, 0.9611], ["O", 0.3398, 0.9729, 0.7878], ["Hf", 0.8242, 0.1715, 0.759], ["Hf", 0.6835, 0.1712, 0.9308], ["Hf", 0.5013, 0.318, 0.8172], ["N", 0.9113, 0.2508, 0.8002], ["Hf", 0.0227, 0.3832, 0.9395], ["O", 0.8151, 0.5961, 0.8454], ["Sc", 0.0564, 0.4664, 0.8055], ["O", 0.1485, 0.3107, 0.8407], ["O", 0.8273, 0.1565, 0.6731], ["N", 0.1804, 0.3683, 0.9571], ["O", 0.5218, 0.0186, 0.9582], ["O", 0.8229, 0.8308, 0.7205], ["Hf", 0.8032, 0.9896, 0.7008], ["N", 0.6533, 0.3247, 0.6749], ["Hf", 0.0099, 0.3368, 0.7004], ["Sc", 0.6506, 0.6603, 0.6991], ["O", 0.0514, 0.1687, 0.8916], ["O", 0.5622, 0.2038, 0.8413], ["Sc", 0.6847, 0.7107, 0.9325], ["O", 0.8504, 0.2088, 0.9597], ["Sc", 0.3356, 0.4853, 0.8216], ["O", 0.2566, 0.072, 0.8897], ["O", 0.4753, 0.4441, 0.845], ["O", 0.4919, 0.8387, 0.78], ["Sc", 0.9786, 0.1183, 0.8182], ["O", 0.662, 0.3242, 0.9567], ["N", 0.5164, 0.5102, 0.954], ["O", 0.7535, 0.7163, 0.7754], ["O", 0.0632, 0.9022, 0.9245], ["O", 0.0078, 0.5341, 0.9609], ["N", 0.6609, 0.4427, 0.7903], ["Sc", 0.1492, 0.1446, 0.6968], ["O", 0.2426, 0.872, 0.8434], ["Sc", 0.6626, 0.6146, 0.8666], ["O", 0.0991, 0.9731, 0.7263], ["Sc", 0.9937, 0.9628, 0.8883], ["O", 0.684, 0.4935, 0.9005], ["Hf", 0.8226, 0.4832, 0.7023], ["O", 0.8148, 0.3108, 0.8535], ["N", 0.5038, 0.7001, 0.9035], ["Sc", 0.2008, 0.6505, 0.878], ["O", 0.4945, 0.1505, 0.7249], ["O", 0.3215, 0.6475, 0.8411], ["N", 0.7854, 0.8107, 0.8921], ["O", 0.0344, 0.9835, 0.8425], ["O", 0.9745, 0.6619, 0.7227], ["Hf", 0.3495, 0.5118, 0.9295], ["Hf", 0.4831, 0.9981, 0.7546], ["O", 0.9871, 0.9892, 0.6719], ["Sc", 0.2827, 0.0015, 0.9302], ["N", 0.4781, 0.6139, 0.7271], ["Hf", 0.4121, 0.0469, 0.8682], ["O", 0.1788, 0.4933, 0.7228], ["O", 0.8218, 0.6475, 0.6736], ["O", 0.3725, 0.3664, 0.9042], ["N", 0.1518, 0.3216, 0.6735], ["O", 0.0222, 0.636, 0.8999], ["N", 0.0238, 0.8164, 0.7857], ["N", 0.9797, 0.1603, 0.7274], ["O", 0.1046, 0.092, 0.7855], ["Hf", 0.8385, 0.6148, 0.8005], ["O", 0.493, 0.4885, 0.6721], ["Sc", 0.6493, 0.8019, 0.7958], ["Sc", 0.4827, 0.8412, 0.9325], ["O", 0.5234, 0.176, 0.9061], ["O", 0.6412, 0.1273, 0.7824], ["O", 0.3288, 0.6507, 0.6699]]}, "definitions": "The barrier for holes is the channel's valence edge less the insulator's, and that for electrons is the insulator's conduction edge less the channel's. By our own rule, the glass's valence edge passes over one filled level for every 20 anions, which in oxides usually puts it 0.2 to 0.7 eV under the highest, and with nitrogen can put it further. Its conduction edge passes over up to as many empty levels that are spread over fewer than ten atoms.", "run_times": ["r²SCAN and HSE06 on the channel's crystal (4 atoms): 11 s on 16 vCPUs (Intel Xeon).", "melt, quench and vibrations of the glass with PET-MAD, 6 runs (104 atoms): 1,824 to 4,767 s each on 4 vCPUs (AMD EPYC).", "r²SCAN relaxation of the glass in the DFT code, 6 runs (104 atoms): 201 to 849 s each on 16 vCPUs (AMD EPYC, Intel Xeon).", "levels of the glass in the DFT code, once with HSE06 and twice with dielectric-dependent PBE0, 6 runs (104 atoms): 426 to 971 s each on 16 vCPUs (AMD EPYC, Intel Xeon).", "melt and quench of the insulator on the channel with PET-MAD, 10 runs (285 atoms): 771 to 1,840 s each on 16 vCPUs (AMD EPYC, Intel Xeon).", "r²SCAN relaxation of the stack in the DFT code, 10 runs (375 atoms): 482 to 1,210 s each on 16 vCPUs (AMD EPYC, Intel Xeon)."]}